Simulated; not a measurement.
{"formula": "CsCd(NO2)3", "space_group": "R3", "property": "elastic stiffness", "method": {"name": "r²SCAN, from the stresses under strains of about 1% with the atoms relaxed, at 0 K", "program": "dft", "known_error": "In our tests of r²SCAN on semiconductors and insulators without moments, the bulk modulus was typically 6% from the measured one (167 crystals), and the shear modulus 4%, mostly too high (57)."}, "notes": ["The constants are the independent ones, in Voigt's notation, with x along a and y in the plane of a and b.", "The first three moduli are a polycrystal's, as Hill's means of Reuss's and Voigt's bounds, and they give the sound speeds and the Debye temperature. The hydrostatic bulk modulus is a single crystal's, in the limit of zero pressure. The minimum conductivity is Cahill's estimate of what vibrations alone would carry in the same solid fully disordered, at high temperature, and isn't the crystal's.", "An elastically stable crystal can still have unstable vibrations.", "The remaining notes are on the crystal's structure and ground state.", "The gap in r²SCAN is typically 20 to 30% too narrow, by our tests."], "caution": "The crystal's structure or ground state is in some doubt; see the notes after the results.", "values": {"bulk_modulus_GPa": 34.9, "shear_modulus_GPa": 14.4, "young_modulus_GPa": 37.9, "poisson_ratio": 0.32, "elastically_stable": true, "elastic_constants_GPa": {"C11": 53.8, "C12": 26.2, "C13": 25.7, "C33": 51.5, "C44": 16.1, "C14": 2.7, "C15": -0.5}, "density_g_per_cm3": 3.93, "hydrostatic_bulk_modulus_GPa": 34.9, "bulk_modulus_bounds_GPa": [34.9, 34.9], "shear_modulus_bounds_GPa": [14.1, 14.6], "universal_anisotropy_index": 0.19, "bulk_over_shear_modulus": 2.43, "young_moduli_along_x_y_z_GPa": [35.8, 35.8, 35.0], "linear_compressibilities_along_x_y_z_per_TPa": [9.22, 9.22, 10.2], "longitudinal_sound_speed_km_per_s": 3.71, "transverse_sound_speed_km_per_s": 1.91, "mean_sound_speed_km_per_s": 2.14, "debye_temperature_K": 260, "minimum_lattice_thermal_conductivity_W_per_m_K": 0.7}, "structure": {"cell": {"a": 7.731, "c": 9.396}, "sites": [["Cs", "3a", 0, 0, 0], ["Cd", "3a", 0, 0, 0.4632], ["N", "9b", 0.1776, 0.3869, 0.3056], ["O", "9b", 0.0098, 0.2348, 0.2854], ["O", "9b", 0.1042, 0.7253, 0.4077]], "relaxed_in": "r²SCAN", "starting_structure": "a measured one from the Crystallography Open Database"}, "ground_state": {"method": "r²SCAN", "program": "dft", "energy_above_hull_meV_per_atom": 101, "magnetic_order": "none"}, "notes_on_the_results": {"notes": ["The remaining notes are on the crystal's structure and ground state.", "Learned potentials relaxed some other structures of this formula and put them higher, and DFT didn't calculate them, so one may still be lower."]}, "run_times": {"this_property": ["r²SCAN relaxation in a fixed cell for the elastic constants, 5 runs (11 atoms, 108 k-points): from 11 s (5 steps) to 28 s (6 steps) on 16 vCPUs (Intel Xeon), summing to 96 s."]}}